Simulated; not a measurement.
{"formula": "Ba5Re3O15Cl", "space_group": "P6_3cm", "property": "point defect", "of": {"defect": "S on Cl's site"}, "method": {"name": "r²SCAN supercell at one k-point, searched from several starting structures in PBEsol, corrected for its size, and set against HSE06's band edges", "program": "VASP 6.6.1, with our DFT code for the band edges and the permittivity, and pydefect 0.10.1 for the correction", "known_error": "Twenty-four acceptors' levels were 0.26 eV from measured ones on average, and mostly too deep; formation energies were 0.5 eV off for Schottky and Frenkel pairs, nearly all in halides, and a like calculation of neutral oxygen vacancies was 0.8 eV off."}, "notes": ["Charges from +3 to −1 were calculated, in a supercell of 96 atoms whose images lie 11.0 Å apart. There, at one mean-value k-point, away from Γ, VASP relaxed 15 defect structures with PBEsol, and then, with r²SCAN, the best at each charge that the defect held. A relaxation stops, often at its first step in the second functional, once it is predicted to gain under 4 meV more in the first or 8 meV in the second, and that gain is counted. One that runs out of steps may have up to 50 meV left. The size correction (after Kumagai and Oba) uses a static permittivity of 10.9 to 12.0 by axis.", "The band edges are HSE06's, by our DFT code, 4.1 eV apart. Aligned by the mean electrostatic potential, HSE06's valence-band top lies 0.75 eV below r²SCAN's, and its conduction-band bottom 0.34 eV above r²SCAN's, whose gap is 3.01 eV with the supercell's settings. These values leave out spin–orbit coupling, which narrows the ground state's gap by 0.03 eV. Unless it is said below, a deep level stays put while those edges move, so its depth changes by that edge's shift.", "Only the nearest neighbours are listed, so longer bonds may be left out.", "The remaining notes are on the crystal's structure and ground state.", "The gap in r²SCAN is typically 20 to 30% too narrow, by our tests."], "caution": "Some of these results are doubtful; see the notes after them.", "structure": {"cell": {"a": 10.963, "c": 7.811}, "sites": [["Ba", "4b", "1/3", "2/3", 0], ["Ba", "6c", 0.2632, 0, 0.2396], ["Re", "6c", 0.3916, 0, 0.7946], ["O", "6c", 0.2965, 0, 0.6165], ["O", "12d", 0.1304, 0.5527, 0.2551], ["O", "12d", 0.1316, 0.3897, 0.9353], ["Cl", "2a", 0, 0, 0.4565]], "relaxed_in": "r²SCAN", "starting_structure": "a calculated one from the Materials Project"}, "values": {"stable_charges": null, "transition_levels": null, "formation_energy_with_fermi_level_at_valence_band_top_eV": null, "formation_energy_with_fermi_level_in_mid_gap_eV": null}, "ground_state": {"method": "r²SCAN", "program": "our DFT code", "energy_above_hull_meV_per_atom": 0, "magnetic_order": "none"}, "notes_on_the_results": {"notes": ["The defect's levels aren't settled, since at a charge of +3 a run didn't finish or didn't settle.", "The study goes on without counting those runs of the defect, so none of the numbers below is settled. That leaves no calculated state at a charge of +3, though one there may be stable. It may lie far lower, so any formation energy below may be far too high, and any charge beyond those that were calculated is a guess. As the Fermi level rises through the gap, the defect's charge goes from +1 to 0, then −1. (+1/0) lies 1.32 eV above the valence-band top and 2.78 eV below the conduction-band bottom. (0/−1) lies 2.05 eV above the valence-band top and 2.05 eV below the conduction-band bottom. A missing state could only deepen the acceptor level.", "At a charge of −1, it has 6 Ba at 3.26 to 3.42 Å, 9 O at 3.48 to 3.81 Å and 2 Cl at 3.99 to 4.03 Å, where Cl had 6 Ba at 3.35 to 3.64 Å, 9 O at 3.48 to 3.77 Å and 2 Cl at 3.91 Å. At a charge of 0, with one unpaired electron and 89% of the atoms' spin on one S, it has 6 Ba at 3.32 to 3.64 Å, 9 O at 3.47 to 3.78 Å and 2 Cl at 3.74 Å, where Cl had 6 Ba at 3.35 to 3.64 Å, 9 O at 3.48 to 3.77 Å and 2 Cl at 3.91 Å. At a charge of +1, it has 1 Cl at 2.09 Å, 9 O at 3.23 to 3.87 Å and 3 Ba at 3.46 Å, where Cl had 6 Ba at 3.35 to 3.64 Å, 9 O at 3.48 to 3.77 Å and 2 Cl at 3.91 Å (of which 3 Ba are now 3.70 Å away and 1 Cl is now 4.13 Å away), and lies 0.6 Å off the site, and one Cl atom has moved 1.2 Å towards the defect's site.", "Formation energy, not settled: 0.45 eV with the Fermi level in mid-gap (−0.87 eV at the valence-band top and −1.60 eV at the conduction-band bottom), under the conditions of growth that favour the defect most, with chemical potentials, counted from the elements at 0 K, of −0.85 eV for S and −3.76 eV for Cl, in equilibrium with solid BaS from the Materials Project, solid Ba₃Re₂O₉ from the Materials Project, solid BaSO₄ from the Materials Project and solid Ba₂Re₆S₁₁ from the Materials Project. Where the energy is below zero, the defect would form until it had moved the Fermi level.", "At a charge of −1 the defect can capture a hole from the valence-band top, which frees 2.05 eV. Its luminescence isn't settled, since its levels aren't, so these numbers are only for information. The atoms then move, by 5.1 amu^½ Å in mass-weighted distance, and give 0.81 eV to phonons, so the emission peaks at 1.24 eV. Of that relaxation, 0.30 eV is the correction for the cell's size, mostly for the ions' polarisation beyond it. The motion and its forces are only those within the cell. By the forces that set off that motion, the phonons' mean energy is 25 meV, and so the Huang–Rhys factor is 33. That makes the band 0.33 eV wide at half its height in the cold, and 0.50 eV at 300 K. The two states' parabolas cross 0.47 eV up, which is the classical barrier to capture without light. Any error in HSE06's gap passes into these energies.", "At a charge of +3 at least one starting structure didn't settle, or rearranged the whole cell, and is left out."]}, "run_times": {"this_property": ["Our DFT code, r²SCAN single point (48 atoms, 3×3×3 k-mesh): 29 s on 4 vCPUs (AMD EPYC 9R45).", "Our DFT code, HSE06 single point with band energies (48 atoms, 12 k-points, bands at 1 k-point): 3.5 min on 32 vCPUs (Intel Xeon).", "Our DFT code, r²SCAN single point with band energies (48 atoms, 36 k-points, bands at 4 k-points): 27 s on 16 vCPUs (Intel Xeon).", "Our DFT code, r²SCAN DFPT Γ-point phonons, permittivity and Born charges with their ground state (48 atoms, 3×3×3 k-mesh, further k-points of its own for the field's response): 11 s on one H100 GPU.", "pydefect, finite-size charge corrections, 14 runs: 2 to 3 s each on 4 vCPUs (AMD EPYC), summing to 35 s.", "Its runs, timed or not, include those on the perfect crystal, and any on an element, but not those behind its hull of competing phases."]}}